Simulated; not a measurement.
{"formula": "CoPd4Cu", "space_group": "P4/mmm", "property": "orbital make-up of the electronic states", "method": {"name": "r²SCAN, with Löwdin's projections of the states", "program": "our DFT code", "known_error": "In our tests on 61 crystals, our DFT code and VASP agreed within 0.05 eV on a centre and 1 point on a share nine times in ten, but another choice of orbitals often changes a share by 10 to 60% of itself, and typically moves a centre by 0.1 eV, or by 0.3 for an early metal's d and 0.7 for a metal's p."}, "notes": ["Our DFT code projects the states on free atoms' orbitals, made orthogonal by Löwdin's method, and our own script averages over energy, so counts and shares are approximate.", "A shell's centre is the mean energy of the middle 80% of its filled states, over all its element's atoms, and its marks are the means around their 10% and 90% points. Its count includes its share of the bonds, so a formally empty shell has one too.", "Energies are from the Fermi level, and states are counted down to −12 eV. A shell may have gaps between its marks, so its centre is a mean and needn't be a level. Weight in a distant band can pull a mark far out, and the centre too.", "Densities of states are of both spins, and are converged to about 5%, except beside narrow peaks and in dips. Those at the Fermi level are averaged over about 0.1 eV, so beside a steep edge they take in its tail.", "The rest of the states lies in shells that aren't named, such as most elements' outer s, or in no orbital, as between the atoms. Most metals' empty p shells aren't projected on, so their neighbours' counts and shares take in part of that weight.", "The remaining notes are on the crystal's structure and ground state.", "r²SCAN puts the magnetic metals Cr, Fe and Co too low in energy beside many of their compounds, so one that has been made can seem unstable, most of all where that element is among its competing phases.", "r²SCAN can give a metal moments that are too large, or that the real one lacks, and can choose the wrong order."], "caution": "The crystal's structure or ground state is in some doubt; see the notes after the results.", "structure": {"cell": {"a": 2.72, "c": 11.2}, "sites": [["Co", "1a", 0, 0, 0], ["Pd", "2g", 0, 0, 0.3415], ["Pd", "2h", 0.5, 0.5, 0.158], ["Cu", "1d", 0.5, 0.5, 0.5]], "relaxed_in": "r²SCAN", "starting_structure": "a calculated one from the Alexandria database"}, "values": {"filled_shells": {"Co 3d": {"electrons_per_atom": 7.6, "centre_eV": -2.85, "lower_mark_eV": -5.0, "upper_mark_eV": -0.6}, "Pd 4d": {"electrons_per_atom": 9.3, "centre_eV": -2.75, "lower_mark_eV": -4.8, "upper_mark_eV": -0.7}, "Cu 3d": {"electrons_per_atom": 9.8, "centre_eV": -2.2, "lower_mark_eV": -3.9, "upper_mark_eV": -0.8}}, "states_at_the_fermi_level_per_eV_per_atom": 0.76, "mean_states_per_eV_per_atom_in_ranges_from_the_fermi_level": {"−1.5 to 0 eV": 1.67, "−0.3 to 0 eV": 0.86, "0 to 0.3 eV": 0.73, "0 to 1.5 eV": 0.55}, "shares_at_the_fermi_level_percent": {"Pd 4d": 46, "Co 3d": 35, "Cu 3d": 5, "the rest": 14}, "states_at_the_fermi_level_per_eV_per_atom_of_its_element": {"Co 3d": 1.6, "Pd 4d": 0.52, "Cu 3d": 0.23}}, "ground_state": {"method": "r²SCAN", "program": "our DFT code", "energy_above_hull_meV_per_atom": 5, "magnetic_order": "ferromagnetic", "kind_of_order_is_decided_in_this_method": false}, "notes_on_the_results": {"notes": ["Within 1.5 eV of the Fermi level the density of states, per eV and atom and averaged over about 0.1 eV, is highest (2.19) at −1.10 eV. Within 1.5 eV of the Fermi level it is lowest (0.27) at the upper end of that range.", "The remaining notes are on the crystal's structure and ground state.", "The magnetic order is undecided, since the lowest states are too close to rank with confidence."]}, "run_times": {"this_property": ["Our DFT code, r²SCAN single point with density of states (6 atoms, 676 k-points, 3,456-point k-mesh for the density of states, spin-polarised): 30 s on 16 vCPUs (AMD EPYC)."]}}